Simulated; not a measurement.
{"material": "Zr₂Ni on 4H-SiC(000-1)", "family": "contacts to silicon carbide", "design": {"semiconductor": "4H-SiC", "face": "(000-1)", "contact": "Zr2Ni"}, "name": "Zr₂Ni on 4H-SiC(000-1)", "semiconductor": "4H-SiC", "semiconductor_face": "(000-1)", "contact": "Zr2Ni", "contact_structure": "relaxed from COD 1539772", "contact_space_group": "I4/mcm", "spin": "none, so any magnetic order is left out", "terminating_element": null, "segregated_element": null, "method": "Periodic cells of alternating semiconductor and contact, each with two interfaces and its own orientation of the contact, which takes the strain. The learned potential PET-MAD chose each cell's endings and arrangement. Our DFT code then relaxed all but the semiconductor's middle in r²SCAN (PAW, 480 eV). A barrier joins r²SCAN's Fermi level to the bulk's HSE06 band edges through the electrostatic potential in that middle, with spin–orbit coupling in the valence edge. It is the named face's, and the interface energy is the mean of that face's and the opposite one's. The interface energy is against the bulk semiconductor and the strained contact, whose strain energy is the learned potential's, at the chemical potentials given, which are in the middle of any range that is left free, and against the pure element for any added atoms. That with no reservoir has each cell at the potentials that favour it least, of those that the two crystals allow. A relaxation has settled once its forces are under 0.12 eV/Å and the next step promises under 0.03 eV, or once they are under 0.35 eV/Å and two steps have gained under 0.03 eV.", "check_against_measurements": {"summary": "This method failed its comparison with measurements on such contacts. Against 8 published barriers of cleanly laid or reacted contacts on bare 6H-SiC, it was 0.39 eV off (root mean square), and 0.18 eV too high on average. Seven more, on oxygen-covered 3C-SiC, were 0.71 eV too low. Over all 15, the difference between two contacts was 0.51 eV off, which is worse than the 0.41 eV of predicting none, and had the right sign in only 12 of 23 pairs that differ by 0.2 eV or more. Most compounds, and interface energies, are unchecked. The calculated gaps are 0.11 to 0.14 eV under the measured ones in Hara's thesis (Kyoto University). So these values are this method's, and aren't known to be a real contact's.", "properties": {}}, "notes": ["with one cell, the barrier is that of the arrangement found, and another search could give a different one", "on this polar face the barrier is rough, as the potential's slope in the semiconductor's middle is followed in a straight line to the face", "every interface is clean and at 0 K; the search lets the outer 3 to 4 Å of each crystal mix, which for a reactive metal can take up most or all of the contact, as that may be only 11 Å thick", "the search is short and can miss the lowest arrangement, and the barriers have no image lowering or band bending", "the k-mesh is shifted to leave out the zone's centre, so states at a band's very edge aren't sampled; a negative barrier means that the Fermi level lies in the band, and its size is rough", "VASP supplied the band edges' small steps from the k-mesh to the true extrema, and the spin–orbit shift", "the search could add or remove outer atoms, so the element that meets the contact needn't be the one that usually ends this face"], "electron_barrier_eV": 2.11, "hole_barrier_eV": 1.03, "hse06_band_gap_eV": 3.14, "interface_energy_J_per_m2": 0.26, "interface_energy_with_no_reservoir_J_per_m2": 0.64, "values_are": "means over the cells", "cells_without_a_result": 0, "barrier_standard_error_eV": 0.27, "barrier_standard_error_is": "from the 0.27 eV by which such a contact's cells usually scatter", "chemical_potentials_against_the_elements_eV": {"Si": -0.36, "C": -0.36, "Zr": -0.23, "Ni": -0.47}, "cells": [{"contact_face": "(110)", "contact_strains_percent": [1.6, 0.8], "area_angstrom2": 24.6, "formula": "C24Ni7Si26Zr12", "electron_barrier_eV": 2.11, "hole_barrier_eV": 1.03, "interface_energy_J_per_m2": 0.26, "rough_electron_barrier_at_the_opposite_face_eV": 1.04, "k_mesh": [6, 6, 1], "largest_force_eV_per_angstrom": 0.081, "relaxation_settled": true, "thickest_mixed_layer_angstrom": 0.0, "contact_atoms": 19, "contact_atoms_over_3.6_angstrom_from_the_semiconductors": 12, "structure_from_the_learned_potential": {"lattice_angstrom": [[4.614, 2.664, 0.0], [-4.614, 2.664, 0.0], [2.307, 0.429, 35.479]], "species": ["Zr", "Zr", "Zr", "Ni", "Si", "Si", "Si", "C", "C", "C", "Si", "Si", "Si", "C", "C", "C", "Si", "Si", "Si", "C", "C", "C", "Si", "Si", "Si", "C", "C", "C", "Si", "Si", "Si", "C", "C", "C", "Si", "Si", "Si", "C", "C", "C", "Si", "Si", "Si", "C", "C", "C", "Si", "Si", "Si", "C", "C", "C", "Si", "Si", "Zr", "Ni", "Ni", "Zr", "Zr", "Zr", "Zr", "Ni", "Ni", "Zr", "Zr", "Zr", "Zr", "Ni", "Ni"], "cartesian_positions_angstrom": [[-3.079, 3.558, -14.279], [-1.533, 0.897, -12.626], [0.002, 3.556, -12.622], [-3.068, 3.557, -11.852], [-4.6, 2.675, -10.376], [1.539, 2.651, -10.374], [-1.549, 2.673, -10.376], [0.001, 3.555, -9.798], [3.076, 3.554, -9.797], [-3.075, 3.554, -9.691], [3.077, 3.554, -7.879], [0.001, 3.555, -7.88], [-3.075, 3.554, -7.84], [-0.006, 1.783, -7.26], [-1.531, 4.446, -7.259], [1.538, 4.434, -7.259], [-0.004, 1.78, -5.352], [1.538, 4.437, -5.352], [-1.534, 4.444, -5.352], [1.538, 0.89, -4.732], [-1.538, 0.89, -4.726], [0.0, 3.553, -4.726], [1.538, 0.888, -2.832], [-1.538, 0.888, -2.832], [0.0, 3.552, -2.832], [-1.538, 2.664, -2.209], [0.0, 0.0, -2.209], [1.538, 2.664, -2.209], [-1.538, 2.664, -0.315], [0.0, 0.0, -0.315], [1.538, 2.664, -0.315], [1.538, 0.888, 0.315], [-1.538, 0.888, 0.315], [0.0, 3.552, 0.315], [1.538, 0.888, 2.203], [-1.538, 0.888, 2.203], [0.0, 3.552, 2.203], [0.0, 1.776, 2.826], [1.538, 4.44, 2.826], [-1.538, 4.44, 2.826], [-0.001, 1.772, 4.723], [1.54, 4.441, 4.723], [-1.54, 4.44, 4.725], [1.536, 0.889, 5.36], [-1.541, 0.887, 5.36], [0.004, 3.548, 5.343], [0.033, 3.529, 7.23], [1.537, 0.914, 7.26], [3.05, 3.535, 7.26], [-0.002, 5.314, 7.832], [-1.53, 2.668, 7.832], [1.537, 2.661, 7.917], [-0.114, 5.13, 9.694], [-1.425, 2.861, 9.695], [1.533, 2.665, 10.226], [-3.076, 2.657, 11.201], [-0.769, 1.331, 11.201], [-0.775, 3.997, 12.124], [2.296, 3.984, 13.618], [0.769, 1.342, 13.619], [-0.772, 3.994, 15.161], [-3.077, 2.66, 15.905], [-0.77, 1.328, 15.906], [1.533, 2.658, 16.693], [-1.537, 2.671, 18.196], [-0.008, 5.316, 18.196], [1.539, 2.655, 19.724], [-0.768, 1.326, 20.559], [-3.074, 2.654, 20.56]]}, "structure_relaxed_in_r2scan": {"lattice_angstrom": [[4.614, 2.664, 0.0], [-4.614, 2.664, 0.0], [2.309, 0.436, 35.417]], "species": ["Zr", "Zr", "Zr", "Ni", "Si", "Si", "Si", "C", "C", "C", "Si", "Si", "Si", "C", "C", "C", "Si", "Si", "Si", "C", "C", "C", "Si", "Si", "Si", "C", "C", "C", "Si", "Si", "Si", "C", "C", "C", "Si", "Si", "Si", "C", "C", "C", "Si", "Si", "Si", "C", "C", "C", "Si", "Si", "Si", "C", "C", "C", "Si", "Si", "Zr", "Ni", "Ni", "Zr", "Zr", "Zr", "Zr", "Ni", "Ni", "Zr", "Zr", "Zr", "Zr", "Ni", "Ni"], "cartesian_positions_angstrom": [[-3.076, 3.551, -14.266], [-1.529, 0.894, -12.62], [-0.001, 3.547, -12.622], [-3.083, 3.559, -11.856], [-4.601, 2.672, -10.388], [1.539, 2.654, -10.391], [-1.549, 2.673, -10.393], [0.001, 3.554, -9.791], [3.077, 3.554, -9.792], [-3.075, 3.554, -9.688], [3.077, 3.553, -7.884], [0.001, 3.553, -7.884], [-3.075, 3.553, -7.848], [-0.005, 1.781, -7.253], [-1.53, 4.445, -7.254], [1.539, 4.434, -7.254], [-0.003, 1.779, -5.354], [1.538, 4.436, -5.354], [-1.534, 4.443, -5.355], [1.538, 0.889, -4.73], [-1.538, 0.888, -4.724], [0.0, 3.552, -4.724], [1.538, 0.888, -2.832], [-1.538, 0.888, -2.832], [0.0, 3.552, -2.832], [-1.538, 2.664, -2.209], [0.0, 0.0, -2.209], [1.538, 2.664, -2.209], [-1.538, 2.664, -0.315], [0.0, 0.0, -0.315], [1.538, 2.664, -0.315], [1.538, 0.888, 0.315], [-1.538, 0.888, 0.315], [0.0, 3.552, 0.315], [1.538, 0.888, 2.203], [-1.538, 0.888, 2.203], [0.0, 3.552, 2.203], [0.0, 1.776, 2.826], [1.538, 4.44, 2.826], [-1.538, 4.44, 2.826], [-0.001, 1.773, 4.727], [1.54, 4.441, 4.727], [-1.54, 4.44, 4.73], [1.536, 0.889, 5.359], [-1.54, 0.888, 5.358], [0.004, 3.549, 5.34], [0.03, 3.534, 7.23], [1.538, 0.912, 7.265], [3.055, 3.539, 7.265], [-0.004, 5.313, 7.834], [-1.527, 2.673, 7.834], [1.536, 2.664, 7.919], [-0.098, 5.158, 9.697], [-1.437, 2.829, 9.697], [1.536, 2.662, 10.252], [-3.077, 2.663, 11.225], [-0.771, 1.331, 11.229], [-0.768, 3.993, 12.123], [2.3, 3.999, 13.6], [0.769, 1.327, 13.599], [-0.772, 3.994, 15.145], [-3.082, 2.66, 15.902], [-0.773, 1.33, 15.89], [1.534, 2.658, 16.664], [-1.519, 2.674, 18.164], [-0.023, 5.301, 18.167], [1.542, 2.656, 19.694], [-0.77, 1.318, 20.513], [-3.068, 2.663, 20.51]]}}], "notes_on_the_results": {"notes": ["the search could add or remove atoms at the chemical potentials given, as if from a reservoir, and the interface energy includes what that gained; had the two crystals been their only source, with pure elements left over, the same cells would give 0.64 J/m², or less if those elements reacted in turn"]}, "run_times": ["structure search with the learned potential PET-MAD, 3 runs (69 to 137 atoms): 466 to 618 s each on 16 vCPUs (AMD EPYC).", "r²SCAN relaxation in our DFT code (69 atoms): 105 s on 16 vCPUs (Intel Xeon).", "r²SCAN single point in our DFT code (69 atoms): 204 s on 16 vCPUs (AMD EPYC)."]}